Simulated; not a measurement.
{"subject": "Diffusion of one Cu adatom on Co(0001) with Ti in a quarter of its top layer", "series": ["Adatoms on Co(0001) with Ti in a quarter of its top layer, in which the adatom changes", "Cu adatoms on Co(0001), with a solute in a quarter of its top layer, in which the solute changes"], "substrate": "The cell has Co₆₀Ti₄ and one adatom, in 10.06 × 10.06 Å at 60°, and is 22.0 Å high. It was cut from the hcp crystal (a = 2.516 Å in RPBE, and r²SCAN+rVV10's c/a of 1.626), with close-packed rows along x, and its lowest 32 atoms are held. The added element's arrangement is a chosen model, p(2×2), and wasn't compared with others, such as mixed, clustered or misfitted ones. In RPBE the slab's moments of over 0.3 μB are of both signs. The clean slab was relaxed in each semilocal method, also from one random shake, which found nothing lower by over 0.02 eV. No other reconstruction was tried, whatever the real face does.", "method": {"RPBE": "Plane-wave PAW in the DFT code, with a cutoff of 420 eV (the middle of a smooth one), 3 × 3 k-points centred on Γ, Gaussian smearing of 0.15 eV extrapolated to zero, and a dipole correction. Spin is collinear, with a free moment. Each site and saddle is converged to 0.03 eV/Å on DFT's own forces, and each saddle's DFT curvature along its path is negative or nearly zero, unless a doubt says otherwise. Forces had an SCF tolerance of 1e-6 eV an atom, which is looser than the default. Each energy had the default, and the program's search for lower electronic states. In a magnetic slab that search keeps the order of the slab's moments.", "r²SCAN+rVV10": "Converged in the same way at its own lattice constant (-2.1%), with a cutoff of 510 eV. RPBE's points didn't give its barriers, so it had a search of its own, from those paths.", "search": "The learned potential PET-OMat-S v1.0.0, corrected to this case's 16 RPBE points, proposed the structures. From 10 unlike places it found 2 sites and traced 1 path between sites, and 5 exchanges with one surface atom, of which DFT followed the lowest if it came within about 0.6 eV of the hops. Every energy here is DFT's, but which sites a saddle joins, and the stability of each point in other directions, rest on that corrected potential. An exchange that DFT didn't follow can still end far below the adatom's lowest site.", "left_out": "The energies have no zero-point or thermal part, and no spin–orbit coupling. The cell is neutral, and the surface has no defects but those named."}, "known_errors": ["No measurement on a strained, capped, alloyed or partly covered metal was compared. Against 87 measured barriers on flat faces, mostly of metals, r²SCAN+rVV10's median error is 26% (0.08 eV), more often too high than too low, which misses our mark of 20%. Between cases that share an adatom or a substrate and differ by over 0.1 eV, it has the right order in 169 of 186 pairs, with a mean error of 47% of the mean difference. The measurements have errors too, and those of different laboratories sometimes differ severalfold. On the 67 that all three have, the median errors are 25% in r²SCAN+rVV10, 26% in PBEsol and 19% in RPBE.", "Against 26 measured adsorption energies of metal atoms, nearly all on metals, r²SCAN+rVV10's median error is 26% (0.53 eV; always guessing the measured median gives 15%), and it binds too strongly in 21. That misses our mark of 10%.", "A harder search from other starts, begun on another potential, was made for 24 random cases of this sort. It changed none of 31 barriers by over 0.03 eV, and 2 more had a value in only one of the searches. Rearranged structures are only met by chance, and it met one over 0.1 eV below the usual search's lowest in 1 of those cases. In one its lowest site was 1.6 eV (20%) higher.", "In 15 random cases on flat metals, two more layers with a finer k-mesh and more vacuum changed barriers by a mean of 0.01 eV (2% of their mean size) and at most 0.03 eV, and adsorption energies by a mean of 0.04 eV (1% or less of their mean size) and at most 0.14 eV. In 1 case the larger cell gave no barrier. In one more the two cells' lowest sites were unlike structures, 2.8 eV apart.", "In 11 random cases on flat metals, a wider cell changed barriers by a mean of 0.01 eV (3% of their mean size) and at most 0.07 eV, and adsorption energies by a mean of 0.04 eV (1% of their mean size) and at most 0.11 eV. In one more the two cells' lowest sites were unlike structures, 1.1 eV apart."], "meanings": "An adsorption energy is from the clean slab and the free atom, and is negative where the atom binds. A barrier for hopping is the highest saddle on the lowest route that was found from the adatom's lowest site to a copy of it, less that site's energy. A structure counts as rearranged, and not as a site, if an atom of the slab has left its place, or if the adatom lies over 2 Å below where it would touch the slab from above (by covalent radii).", "energies_eV": {"barrier for hopping, in the easiest direction": {"RPBE": 0.445, "r²SCAN+rVV10": 0.594}, "adsorption energy": {"RPBE": -2.906, "r²SCAN+rVV10": -3.856}}, "rates_per_second": {"about": "At 25, 100, 250 and 400 °C, for crossing one copy of that saddle from the site that its barrier counts from, by transition-state theory with no tunnelling or recrossing. Every method takes RPBE's prefactors, which treat the adatom alone, on a held slab, as a quantum harmonic oscillator. The prefactors haven't been checked against measurements, and an error of 0.1 eV in a barrier changes a rate 49-fold at 25 °C and 5.6-fold at 400 °C.", "hopping, in the easiest direction": {"prefactor": "2.9e12, 2.8e12, 2.8e12, 2.8e12 (from vibrations of 2.4, 2.4 and 5.4 THz at the site, and 2.0 and 5.5 THz across the saddle)", "RPBE": "8.6e4, 2.8e6, 1.5e8, 1.3e9", "r²SCAN+rVV10": "2.6e2, 2.7e4, 5.4e6, 1.0e8"}}, "routes_in_RPBE": {"barrier for hopping, in the easiest direction": "Routes of this height span the whole plane. On the corrected potential one of them has 2 moves, of 2.9 and 2.9 Å, and advances by (2.5, -4.3) Å."}, "sites_and_saddles_in_RPBE": {"lowest site": {"place": "an hcp hollow (above an atom of the second layer)", "nearest_neighbours_A": "3 Co at 2.43", "height_over_the_clean_slab's_outermost_atom_A": 1.66, "most_displaced_atom_of_the_slab": "Ti, by 0.04 Å", "adatom's_Bader_charge_e": -0.12, "adatom's_Hirshfeld_moment_muB_along_the_top_layer's": 0.03, "change_in_the_work_function_eV": -0.28, "atoms_around_the_adatom_A": "Cu 0.00 0.00 0.00; Co 1.28 -0.74 -1.93; Co 0.00 1.48 -1.93; Co -1.28 -0.74 -1.93; Ti 2.49 1.44 -1.63; Ti -2.49 1.44 -1.63; Ti 0.00 -2.87 -1.63; Co 0.00 0.00 -3.90"}, "saddle of the hop": {"energy_over_the_lowest_site_eV": 0.445, "place": "0.6 Å from the site atop an atom", "nearest_neighbours_A": "1 Co at 2.28, 1 Ti at 2.68", "height_over_the_clean_slab's_outermost_atom_A": 1.82, "most_displaced_atom_of_the_slab": "Co, by 0.11 Å", "adatom's_Bader_charge_e": -0.13, "adatom's_Hirshfeld_moment_muB_along_the_top_layer's": 0.0, "change_in_the_work_function_eV": -0.28, "adatom's_rough_share_of_the_motion_along_the_path": 0.96, "atoms_around_the_adatom_A": "Cu 0.00 0.00 0.00; Co 0.30 -0.56 -2.19; Ti -0.99 1.68 -1.84; Co 1.52 1.63 -2.03; Co -2.20 -0.51 -2.02; Co 2.81 -0.51 -2.08; Co -0.98 -2.71 -2.07; Ti 1.53 -2.68 -1.81"}, "other site 1": {"energy_over_the_lowest_site_eV": 0.001, "place": "an fcc hollow (above no atom of the second layer)", "nearest_neighbours_A": "3 Co at 2.44, 3 Ti at 3.30", "height_over_the_clean_slab's_outermost_atom_A": 1.67, "most_displaced_atom_of_the_slab": "Ti, by 0.05 Å", "adatom's_Bader_charge_e": -0.12, "adatom's_Hirshfeld_moment_muB_along_the_top_layer's": 0.01, "change_in_the_work_function_eV": -0.26, "atoms_around_the_adatom_A": "Cu 0.00 0.00 0.00; Co 0.00 -1.49 -1.93; Co 1.29 0.74 -1.93; Co -1.29 0.74 -1.93; Ti -2.48 -1.43 -1.64; Ti 0.00 2.86 -1.64; Ti 2.48 -1.43 -1.64; Co -1.26 -0.73 -3.92; Co 1.26 -0.73 -3.92; Co 0.00 1.45 -3.92"}}, "in_the_other_searches": {"r²SCAN+rVV10": {"lowest site": {"place": "an hcp hollow (above an atom of the second layer)", "nearest_neighbours_A": "3 Co at 2.37, 3 Ti at 3.10", "size_of_the_adatom's_moment_muB": 0.04}, "saddle of the easiest hop": {"place": "the site atop an atom", "nearest_neighbours_A": "1 Co at 2.19, 1 Ti at 2.82, 1 Ti at 2.92", "size_of_the_adatom's_moment_muB": 0.02}}}, "clean_surface": {"work_function_eV": {"RPBE": 4.41, "r²SCAN+rVV10": 4.35}, "top_layer's_d_band_centre_from_the_Fermi_level_eV": {"RPBE": {"Co": -1.29, "Ti": 0.72}}, "largest_Hirshfeld_moment_of_an_atom_muB": {"RPBE": 1.78, "r²SCAN+rVV10": 1.87}}, "free_atom": {"moment_muB": {"RPBE": 1.0, "r²SCAN+rVV10": 1.0}}, "run_times": ["r²SCAN+rVV10 relaxation of a bulk metal in the DFT code (2 atoms): 14 s on 8 vCPUs (AMD EPYC).", "r²SCAN+rVV10 relaxation of a clean slab (64 atoms): 452 s on 16 vCPUs (AMD EPYC).", "RPBE relaxation of a bulk metal in the DFT code (2 atoms): 13 s on 8 vCPUs (AMD EPYC).", "RPBE relaxation of a clean slab, 2 runs (64 atoms): 53 to 341 s each on 16 vCPUs (AMD EPYC, Intel Xeon 6975P-C).", "search for sites and paths on the learned potential PET-OMat-S v1.0.0 (65 atoms): 105 s on 8 vCPUs (Intel Xeon).", "RPBE single points that steer the search in the DFT code, 5 runs (65 atoms): 83 to 245 s each on 16 vCPUs (AMD EPYC, Intel Xeon).", "search for sites and paths on the learned potential PET-OMat-S v1.0.0, corrected to the DFT points so far, 4 runs (65 atoms): 183 to 248 s each on 8 vCPUs (AMD EPYC, Intel Xeon).", "RPBE points that settle a minimum, and its search for lower states, in the DFT code, 2 runs (65 atoms): 187 to 651 s each on 16 vCPUs (AMD EPYC, Intel Xeon).", "RPBE points that settle a saddle, and its search for lower states, in the DFT code (65 atoms): 1,329 s on 16 vCPUs (Intel Xeon).", "RPBE single point of a clean slab, with the search for lower states, in the DFT code (64 atoms): 201 s on 16 vCPUs (AMD EPYC).", "RPBE states of a free atom in the DFT code (1 atoms): 11 s on 8 vCPUs (AMD EPYC).", "RPBE single points for the adatom's vibrations in the DFT code, 2 runs (65 atoms): 249 to 277 s each on 16 vCPUs (AMD EPYC).", "r²SCAN+rVV10 single point of a clean slab, with the search for lower states, in the DFT code (64 atoms): 378 s on 16 vCPUs (AMD EPYC).", "r²SCAN+rVV10 states of a free atom in the DFT code (1 atoms): 30 s on 8 vCPUs (AMD EPYC).", "r²SCAN+rVV10 points that settle a minimum, and its search for lower states, in the DFT code, 2 runs (65 atoms): 634 to 1,810 s each on 16 vCPUs (AMD EPYC, Intel Xeon).", "r²SCAN+rVV10 points that settle a saddle, and its search for lower states, in the DFT code (65 atoms): 763 s on 16 vCPUs (AMD EPYC).", "r²SCAN+rVV10 single points that steer the search in the DFT code, 5 runs (65 atoms): 141 to 390 s each on 16 vCPUs (AMD EPYC, Intel Xeon, Intel Xeon 6975P-C)."]}